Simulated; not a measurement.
{"formula": "V3O3(PO4)", "space_group": "R3m", "property": "refractive index and optical absorption", "method": {"name": "r²SCAN+U by independent particles, moved to HSE06's gap, without excitons, local fields, phonons or spin–orbit coupling", "program": "dft", "known_error": "We have no test on magnets, and in our tests on 54 other crystals with direct gaps over 1.2 eV, it missed the refractive index measured below the gap by 3% on average."}, "notes": ["The onsets share the error of HSE06's gap. In our tests on seven magnetic oxides of Ti or V, HSE06's gap was 0.9 to 2.2 eV wider than the measured one.", "The remaining notes are on the crystal's structure and ground state.", "In our tests on oxides, the gap in r²SCAN with a U missed measured ones by 0.5 eV on average, and was about as often too wide as too narrow.", "r²SCAN+U can choose the wrong magnetic order, or give one to a crystal that really has none."], "caution": "Some of these results are doubtful; see the notes after them.", "structure": {"cell": {"a": 8.012, "c": 6.942}, "sites": [["V", "9b", 0.1278, 0.8722, 0], ["P", "3a", 0, 0, 0.5945], ["O", "3a", 0, 0, 0.8233], ["O", "9b", 0.2098, 0.7902, 0.7733], ["O", "9b", 0.2278, 0.7722, 0.2019]], "relaxed_in": "r²SCAN+U (U = 1 eV on V)", "starting_structure": "a calculated one from the Open Quantum Materials Database"}, "values": {"refractive_index_at_long_wavelengths": 1.99, "electronic_permittivity": 3.97, "refractive_index_at_589_nm": 2.09, "refractive_index_at_589_nm_by_polarisation": {"across c": 2.11, "along c": 2.04}, "birefringence_at_long_wavelengths": 0.053, "birefringence_at_589_nm": 0.071, "abbe_number": 11, "onset_of_direct_absorption_at_1_per_μm_eV": 2.98, "onset_above_band_gap_eV": 0.18, "onset_of_direct_absorption_at_10_per_μm_eV": 3.2, "direct_absorption_at_589_nm_per_μm": 0, "efficiency_of_an_ideal_solar_cell_0.5_μm_thick_by_direct_absorption_percent": 4.5}, "ground_state": {"method": "r²SCAN+U", "program": "dft", "energy_above_hull_meV_per_atom": 20, "magnetic_order": "ferromagnetic"}, "notes_on_the_results": {"notes": ["Every transition is moved up by 1.58 eV, which makes the least direct gap 2.96 eV, as in HSE06. The band gap in HSE06 is 2.80 eV, and without phonons nothing is absorbed between the two.", "The transition across r²SCAN+U's least direct gap, at Γ, is weak: its Kane energy 2|p|²/m is 0.11 eV, as a mean over polarisations (0.17 across c and 0.00 along c). That is summed over the 2 transitions within about 0.03 eV of the lowest. No transition at that point up to 3.0 eV higher has a mean Kane energy of 1 eV.", "Some polarisation reaches 1 per μm at 2.97 eV, and at 3.10 eV all of them do, a spread of 0.14 eV. By axis, it is first reached at 2.97 eV across c and 3.10 eV along c.", "Up to 10 eV, the mean ε₂, smoothed, has peaks of 2.6 at 3.4 eV, 2.2 at 7.0 eV and 4.6 at 9.7 eV.", "Sunlight (AM1.5G) offers 3.1 mA/cm² above the band gap of 2.80 eV, of which a film 500 nm thick on a mirror, with no reflection at its front, absorbs 2.0 by direct transitions. With only the radiative loss of a perfect absorber with that gap, a film's efficiency would be 4.5%. That is as uncertain as the absorption near the edge.", "The shift exceeds the gap that it corrects, so the strength of the absorption near the edge is uncertain. Where that absorption is strong, the index is uncertain too, even at long wavelengths. In a magnet one shift for all transitions is crude, and those within an ion's own shell, which colour many such crystals, are missing."]}, "run_times": {"this_property": ["HSE06 single point with band energies (11 atoms, 4×4×4 k-mesh, bands at 1 k-point, spin-polarised): 43 s on 16 vCPUs (AMD EPYC).", "r²SCAN+U single point with independent-particle optics, 2 runs (11 atoms, 432 k-points, spin-polarised): 89 s (1 k-point for the optics, 30 empty bands) and 18 min (45 empty bands) on 4 vCPUs (AMD EPYC).", "Together these used 91 vCPU-minutes."]}}